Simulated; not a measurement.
{"formula": "Ca4GdO(BO3)3", "space_group": "Cm", "property": "surface energy and band edges", "of": {"face": "(1 1 1)", "terminations": ["2 O, with Ca at 0.67 Å beneath it as cut", "2 O, with OB at 0.18 Å beneath it as cut"]}, "method": {"name": "r²SCAN on a slab", "program": "dft"}, "notes": ["The cut breaks 13.0 Ca–O (2.32 to 2.85 Å), 2.6 Gd–O (2.26 to 2.42 Å) and 1.3 B–O (1.37 Å) bonds per nm², for the two new faces together.", "The slab's two sides differ, so its energy and stress are their means, and any pair of numbers is in the order of the terminations.", "The slab is bare and stoichiometric. A learned potential (PET-OMat, with Tb for Gd) chose its cut.", "The remaining notes are on the crystal's structure and ground state.", "The gap in r²SCAN is typically 20 to 30% too narrow, by our tests.", "r²SCAN can choose the wrong magnetic order, or give one to a crystal that really has none."], "caution": "Some of these results are doubtful; see the notes after them.", "structure": {"cell": {"a": 8.077, "b": 15.998, "c": 3.552, "beta": 101.28}, "sites": [["Ca", "4b", 0, 0.1127, 0], ["Ca", "4b", 0.1227, 0.3175, 0.3293], ["Gd", "2a", 0.3592, 0, 0.6728], ["B", "2a", 0.7341, 0, 0.3733], ["B", "4b", 0.3093, 0.1944, 0.7549], ["O", "2a", 0.1855, 0, 0.0924], ["O", "2a", 0.5599, 0, 0.2765], ["O", "4b", 0.1521, 0.1718, 0.5572], ["O", "4b", 0.3201, 0.4253, 0.4214], ["O", "4b", 0.3279, 0.269, 0.9502], ["O", "4b", 0.4472, 0.1429, 0.7527]], "relaxed_in": "r²SCAN", "starting_structure": "a measured one from the Crystallography Open Database", "slab": {"atoms": 108, "thickness_A": 17.6, "surface_cell": {"a": 8.96, "b": 9.44, "gamma": 114.8}}}, "values": {"mean_surface_energy_J_per_m2": null, "ionisation_energy_eV": null, "electron_affinity_eV": null}, "ground_state": {"method": "r²SCAN", "program": "dft", "energy_above_hull_meV_per_atom": 0, "magnetic_order": "antiferromagnetic"}, "notes_on_the_results": {"notes": ["As cut, the slab has an electric field inside, from a polar cut or from charge that passes between its sides, and it wasn't relaxed. Another termination of this face needn't have one. Such a field tilts a slab's levels, and makes its energy depend on its thickness. So its figures are unreliable, and none is given as a value."], "on_the_method": {"known_error": "None applies, since it gives no value."}}, "run_times": {"this_property": ["The learned potential PET-OMat, first guess at the structure, which DFT may not use (36 atoms): 14 s on 4 vCPUs (AMD EPYC).", "The learned potential PET-OMat, screening and relaxations of candidate slabs, 10 runs: from 6 s (at most 96 atoms) to 8.7 min (at most 200 atoms, 8 faces) on 16 vCPUs, summing to 28 min.", "r²SCAN single point, 23 runs (spin-polarised): from 18 s (36 atoms, 36 k-points) to 33 min (108 atoms, 49 k-points, cell with vacuum) on 16 vCPUs, summing to 3.8 h.", "r²SCAN single point, 5 runs (spin-polarised, cell with vacuum): from 6.5 min (108 atoms, 49 k-points) to 24 min (180 atoms, 28 k-points) on 32 vCPUs (AMD EPYC), summing to 75 min.", "r²SCAN single point with band energies, 2 runs (36 atoms, bands at 1 k-point, spin-polarised): 26 s (12 k-points) and 30 s (3×3×3 k-mesh) on 16 vCPUs (Intel Xeon).", "HSE06 single point with band energies (36 atoms, 12 k-points, bands at 2 k-points, spin-polarised): 1.9 min on 16 vCPUs (Intel Xeon).", "Together these used 108 vCPU-hours.", "These runs were for 9 cuts of its faces together."]}}